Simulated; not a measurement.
{"formula": "CsW2O6", "space_group": "I4_1/amd", "property": "relaxed structure and formation energy", "method": {"name": "r²SCAN+U (U = 3 eV on W)", "program": "dft", "known_error": "On oxides and halides with a U in our tests, it missed measured formation enthalpies by 0.03 eV per atom and volumes by 1% on average. Its competing phases and elements may have used one too. Put on one zero, their energies agreed within 0.13 meV per atom in nine of ten, but about one magnetic run in fifty ended in another state."}, "notes": ["A learned potential took the relaxation's first steps, and DFT finished it. No distortion of lower symmetry was looked for, except any that an order of spins or orbitals brings, so the crystal may be unstable against one.", "The hull is built from a list of measured and predicted phases of these elements, in the same method. Most of those were relaxed by a learned potential and then loosely by DFT, which in a few left the potential's cell as it was.", "The energies of the metals with a U, and of O₂, F₂ and Cl₂, each have a shift that is fitted to measured formation enthalpies.", "A label such as O1 counts that element's sites, in the structure's order.", "The formation energy is relative to bcc Cs, W's fitted energy and O₂'s fitted energy.", "The formation energy isn't corrected for spin–orbit coupling.", "r²SCAN+U can choose the wrong magnetic order, or give one to a crystal that really has none.", "With a U, an order of the d orbitals can distort a crystal far more than it really does."], "caution": "Some of these results are doubtful; see the notes after them.", "values": {"formation_energy_eV_per_atom": -2.264, "energy_above_hull_meV_per_atom": 9, "band_gap_eV": 0.0, "states_at_fermi_level_per_eV_per_atom": 0.06, "unenhanced_sommerfeld_coefficient_mJ_per_K2_per_mol_of_atoms": 0.14, "density_g_per_cm3": 7.17, "volume_Å3_per_atom": 15.35, "magnetic_order": "ferromagnetic", "kind_of_order_is_decided_in_this_method": true, "net_moment_μB_per_formula_unit": 1.0, "band_gap_with_spin_orbit_eV": 0.0, "states_at_fermi_level_with_spin_orbit_per_eV_per_atom": null, "dimensions_of_bonding": 3, "is_polar": false, "nearest_neighbours_Å": {"W–O": 1.93, "Cs–O": 3.25}, "neighbours": {"Cs": "18 O (6 at 3.25 to 3.26 and 12 at 3.71 to 3.73 Å)", "W": "6 O at 1.93 Å [WO₆ octahedron]", "O1": "2 W at 1.93 Å (144° apart) and 3 Cs (1 at 3.25 and 2 at 3.73 Å)", "O2": "2 W at 1.93 Å (142° apart) and 3 Cs (1 at 3.26 and 2 at 3.71 Å)"}, "shortest_distances_of_other_pairs_Å": {"W–W": 3.65}, "lowest_mixture_of_other_formulas": [{"formula": "Cs6W11O36", "space_group": "R-3c", "share_of_atoms": 0.982, "formation_energy_eV_per_atom": -2.316}, {"formula": "W", "share_of_atoms": 0.018}], "energy_above_that_mixture_meV_per_atom": 9}, "structure": {"origin_choice": 2, "cell": {"a": 7.339, "c": 10.262}, "sites": [["Cs", "4a", 0, 0.75, 0.125], ["W", "8d", 0, 0, 0.5], ["O", "8e", 0, 0.25, 0.1913], ["O", "16g", 0.3143, 0.5643, 0.875]], "relaxed_in": "r²SCAN+U (U = 3 eV on W)", "before_relaxation": {"source": "a calculated one from the Materials Project", "space_group": "Fd-3m", "origin_choice": 2, "cell": {"a": 10.361}, "sites": [["Cs", "8a", 0.125, 0.125, 0.125], ["W", "16d", 0.5, 0.5, 0.5], ["O", "48f", 0.4403, 0.125, 0.125]]}}, "notes_on_the_results": {"notes": ["The values with spin–orbit coupling rest on a further run, with no atom moved and the spins started along c. All the others leave it out. The states vary steeply with energy near the Fermi level, so their average can be far from the density at that level itself.", "The states at the Fermi level are averaged over about 0.1 eV. Its bands overlap so little that this average may be what gives it most of them, so they and the Sommerfeld coefficient are only rough.", "The crystal's relaxation began in space group Fd-3m with 18 atoms in the primitive cell, and didn't keep that symmetry.", "Through its 6 O, W shares corners with 6 W (W–O–W 142 to 144°). That count leaves out Cs.", "No other structure of this formula was found to lie lower.", "The lowest calculated mixture of competing phases rests on the fitted energy of W, with which that metal's compounds are usually off by 0.1 eV for each of its atoms, and seldom by over 0.3. Alloys and other metal-rich compounds of W are left out in r²SCAN+U, and one of them might lower the mixture.", "Occupations of the d shells' natural orbitals, out of 1 for each spin, with U = 3 eV on W: W, majority 0.68, 0.38 × 2, 0.33, 0.31 and minority 0.37 × 2, 0.29, 0.28, 0.26.", "The electrons with a U may settle in several states, and this is the lowest that a search found in this cell. The orbitals with a U have less symmetry than the starting structure, and the atoms were free to follow.", "It has no gap, as the valence and conduction bands overlap, by at least 0.09 eV.", "With spin–orbit coupling it has no gap, as the valence and conduction bands, of both spins together, touch. Without it there is none, as they overlap by at least 0.09 eV.", "The crystal comes out as a metal with its U, which suits insulators: a U favours moments, and an order of charges or orbitals that would open a gap can be missed."]}, "run_times": {"relaxation_and_ground_state": ["r²SCAN+U single point (18 atoms, 4×4×4 k-mesh, spin-polarised): 31 s on 4 vCPUs (AMD EPYC).", "r²SCAN+U single point (36 atoms, 64 k-points, spin-polarised, light settings): 45 s on 16 vCPUs (AMD EPYC).", "r²SCAN+U search for the lowest filling of the orbitals, 3 runs (18 atoms, 2×2×2 k-mesh, spin-polarised, light settings): 11 s to 9.3 min each on 4 vCPUs (AMD EPYC), summing to 18 min.", "r²SCAN+U single point, 10 runs (18 atoms): from 10 s (3×3×3 k-mesh, spin-polarised, light settings) to 35 s (4×4×4 k-mesh, spin-polarised) on 4 vCPUs (AMD EPYC), summing to 3.5 min.", "r²SCAN+U single point, 6 runs (spin-polarised): from 16 s (18 atoms, 5×5×5 k-mesh, light settings) to 36 s (36 atoms, 64 k-points, light settings) on 16 vCPUs (AMD EPYC), summing to 2.5 min.", "r²SCAN+U relaxation, 7 runs (spin-polarised): from 15 s (18 atoms, 5×5×5 k-mesh, 4 steps) to 79 s (36 atoms, 32 k-points, 8 steps) on 16 vCPUs (AMD EPYC), summing to 4.1 min.", "r²SCAN+U single point with band energies, 5 runs (18 atoms, 7×7×7 k-mesh, spin-polarised): from 14 s (bands at 6 k-points) to 39 s (bands at 249 k-points) on 16 vCPUs (AMD EPYC), summing to 2.1 min.", "r²SCAN+U single point with density of states (18 atoms, 75 k-points, 600-point k-mesh for the density of states, spin-polarised): 15 s on 16 vCPUs (AMD EPYC).", "r²SCAN+U+SOC single point with density of states (18 atoms, 75 k-points, 600-point k-mesh for the density of states): 2.6 min on 16 vCPUs (AMD EPYC).", "r²SCAN+U+SOC single point with band energies, 2 runs (18 atoms, 75 k-points): 2.2 min (bands at 18 k-points) and 4.3 min (with a search for the band edges over many further k-points) on 16 vCPUs (AMD EPYC).", "Together these used 6.5 vCPU-hours."]}}